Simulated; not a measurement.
{"formula": "RbLiPbO2", "space_group": "C2/m", "property": "effective masses", "method": {"name": "r²SCAN+rVV10 without spin–orbit coupling or phonons, as the bare bands' conductivity masses, averaged over each edge's carriers at 300 K", "program": "The DFT code and BoltzTraP2 26.3.1", "known_error": "In our tests against HSE06 with spin–orbit coupling, r²SCAN's mean masses were 8% off for the electrons of 12 semiconductors and 13% off for the holes of nine, which were mostly too light."}, "notes": ["A carrier's mass is the harmonic mean over directions.", "The distance to the next band is the least at one k-point, among the states within 0.1 eV of the edge.", "Spin–orbit coupling on its heavy atoms can change the masses markedly.", "Coordinates of k are in the reciprocal axes of the conventional cell.", "The remaining notes are on the crystal's structure and ground state.", "The gap in r²SCAN+rVV10 is typically 20 to 30% too narrow, by our tests."], "values": {"electron_mass_mₑ": 1.1, "electron_masses_by_direction_mₑ": {"along b": 0.83, "at 9° from c": 0.84, "at 9° from the normal to the bc plane": 2.7}, "electron_density_of_states_mass_mₑ": 1.2, "effective_density_of_conduction_states_at_300_K_per_cm3": 3.2e+19, "conduction_bottom_at": "Γ", "distance_to_the_next_conduction_band_eV": 0.25, "hole_mass_mₑ": 2.1, "hole_masses_by_direction_mₑ": {"at 9° from [101]": 0.99, "at 26° from [10−1]": 3.7, "along b": 7.1}, "hole_density_of_states_mass_mₑ": 4.8, "effective_density_of_valence_states_at_300_K_per_cm3": 2.6e+20, "valence_top_at": "near k = (1, 0.27, −0.5)", "distance_to_the_next_valence_band_eV": 0.37}, "structure": {"cell": {"a": 14.481, "b": 3.511, "c": 7.549, "beta": 95.33}, "sites": [["Rb", "4i", 0.1705, 0, 0.3035], ["Li", "4i", 0.2068, 0, 0.9267], ["Pb", "4i", 0.4258, 0, 0.2458], ["O", "4i", 0.1594, 0, 0.6733], ["O", "4i", 0.3359, 0, 0.0045]], "relaxed_in": "r²SCAN+rVV10", "starting_structure": "a calculated one from the Alexandria database"}, "ground_state": {"method": "r²SCAN+rVV10", "program": "dft", "energy_above_hull_meV_per_atom": 26, "magnetic_order": "none"}, "run_times": {"this_property": ["r²SCAN+rVV10 single point with band energies, 5 runs (10 atoms, 60 k-points): from 5 s (bands at 85 k-points) to 9 s (bands at 320 k-points) on 16 vCPUs, summing to 38 s.", "r²SCAN+rVV10 single point with band energies (10 atoms, 60 k-points, bands at 1 k-point): 9 s on 4 vCPUs (Intel Xeon).", "BoltzTraP2, band interpolation and Boltzmann transport (10 atoms, 5 bands, 610 irreducible k-points): 6 s on 4 vCPUs (AMD EPYC).", "Together these used 11 vCPU-minutes."]}}